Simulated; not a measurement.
{"formula": "Tl3PrPm2Te6", "space_group": "C2/m", "property": "band gap", "method": {"name": "HSE06, without phonons or spin–orbit coupling, but for the values that name the coupling", "program": "our DFT code", "known_error": "In our tests on six semiconductors with 4f electrons in the core, HSE06's gap was narrower than the measured one, mostly an edge of absorption, by 0.35 eV on average and by up to 0.6."}, "notes": ["Real 4f levels can lie within the gap, and absorb light below it.", "Coordinates of k are in the reciprocal axes of the conventional cell.", "The remaining notes are on the crystal's structure and ground state.", "Pr and Pm are calculated as trivalent, with their 4f electrons held in the core, so those moments and levels are left out. Their PAW files are pslibrary's, regenerated with an added f projector that was set by agreement with VASP.", "The ground state's values with spin–orbit coupling are our DFT code's without it, plus the changes that VASP finds in r²SCAN, since our DFT code can't add it with our PAW files that hold 4f electrons in the core."], "caution": "The crystal's structure or ground state is in some doubt; see the notes after the results.", "values": {"band_gap_eV": 0.93, "gap_type": "indirect", "valence_top_at": "zone-boundary point k = (0, 0, 0.5)", "conduction_bottom_at": "zone-boundary point k = (0.5, 0.5, −0.5)", "least_direct_gap_eV": 1.8, "least_direct_gap_at": "zone-boundary point k = (0, 0, 0.5)", "band_gap_with_spin_orbit_eV": 0.82, "least_direct_gap_with_spin_orbit_eV": 1.63}, "structure": {"cell": {"a": 7.83, "b": 13.563, "c": 8.488, "beta": 107.9}, "sites": [["Tl", "2a", 0, 0, 0], ["Tl", "4g", 0, 0.3345, 0], ["Pr", "2d", 0, 0.5, 0.5], ["Pm", "4h", 0, 0.1668, 0.5], ["Te", "4i", 0.2372, 0, 0.7223], ["Te", "8j", 0.2429, 0.3316, 0.7234]], "relaxed_in": "r²SCAN+rVV10", "starting_structure": "a calculated one from the Alexandria database"}, "ground_state": {"method": "r²SCAN+rVV10", "program": "our DFT code", "energy_above_hull_meV_per_atom": 0, "band_gap_eV": 0.71, "band_gap_with_spin_orbit_eV": 0.6, "magnetic_order_without_4f_moments": "none"}, "notes_on_the_results": {"notes": ["The gap with spin–orbit coupling is HSE06's, less the 0.11 eV that the coupling takes from the gap in VASP's r²SCAN on this structure. That is only an estimate, and may be too wide, since VASP's band edges weren't searched for. The least direct gap with it is estimated in the same way. The coupling can't be added in our DFT code, since our PAW files with 4f electrons in the core are only scalar-relativistic.", "The remaining notes are on the crystal's structure and ground state.", "The ground state's band edges weren't searched for again with spin–orbit coupling, so its gap with that may be too wide."]}, "run_times": {"this_property": ["Our DFT code, HSE06 single point with band energies (12 atoms, 36 k-points, bands at 5 k-points): 3.0 min on 32 vCPUs (Intel Xeon)."]}}